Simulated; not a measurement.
{"formula": "FrKTl2Cl8", "space_group": "I-4", "property": "relaxed structure and formation energy", "method": {"name": "r²SCAN+rVV10", "program": "dft", "known_error": "On compounds with a large volume per atom in our tests, it missed measured formation enthalpies by 0.06 eV per atom and volumes by 1.7% on average."}, "notes": ["A learned potential took the relaxation's first steps, and DFT finished it. No distortion of lower symmetry was looked for, except any that an order of spins or orbitals brings, so the crystal may be unstable against one.", "The values with spin–orbit coupling rest on a further run, with no atom moved. All the others leave it out.", "The hull is built from a list of measured and predicted phases of these elements, in the same method. Most of those were relaxed by a learned potential and then loosely by DFT, which in a few left the potential's cell as it was.", "A label such as Tl1 counts that element's sites, in the structure's order.", "The formation energy is relative to bcc Fr (a calculated form, as the solid has never been made), bcc K, hcp Tl and Cl₂ molecules.", "Our list of phases has no other structure of this formula, so none was compared.", "Nearly all the compounds of Fr from which the hull is built are copies of like elements' compounds, so a missing competing phase is likelier than usual.", "Francium has no stable isotope, so this crystal is radioactive.", "The gap of a halide in r²SCAN+rVV10 is typically 25 to 35% too narrow, by our tests."], "values": {"formation_energy_eV_per_atom": -1.407, "energy_above_hull_meV_per_atom": 40, "band_gap_eV": 2.85, "gap_is_direct": true, "least_direct_gap_eV": 2.85, "density_g_per_cm3": 3.98, "volume_Å3_per_atom": 33.15, "magnetic_order": "none", "formation_energy_with_spin_orbit_eV_per_atom": -1.397, "band_gap_with_spin_orbit_eV": 2.8, "least_direct_gap_with_spin_orbit_eV": 2.8, "dimensions_of_bonding": 3, "is_polar": false, "nearest_neighbours_Å": {"Tl–Cl": 2.46, "K–Cl": 3.26, "Fr–Cl": 3.45}, "neighbours": {"Fr": "8 Cl (4 at 3.45 and 4 at 3.49 Å) [FrCl₈ triangular dodecahedron]", "K": "8 Cl (4 at 3.26 and 4 at 3.27 Å) [KCl₈ triangular dodecahedron]", "Tl1": "4 Cl at 2.46 Å [TlCl₄ tetrahedron]", "Tl2": "4 Cl at 2.46 Å [TlCl₄ tetrahedron, angles 106 to 118°]", "Cl1": "1 Tl at 2.46 Å, 1 K at 3.27 Å and 1 Fr at 3.45 Å", "Cl2": "1 Tl at 2.46 Å, 1 K at 3.26 Å and 1 Fr at 3.49 Å"}, "lowest_mixture_of_other_formulas": [{"formula": "KTlCl4", "space_group": "I4_1/a", "share_of_atoms": 0.5, "formation_energy_eV_per_atom": -1.424, "structure_is_from": "the Materials Project"}, {"formula": "Fr3Tl2Cl9", "space_group": "R-3c", "share_of_atoms": 0.389, "formation_energy_eV_per_atom": -1.622, "structure_is_by_analogy": true}, {"formula": "TlCl3", "space_group": "C2/m", "share_of_atoms": 0.111, "formation_energy_eV_per_atom": -0.939, "structure_is_from": "the Materials Project"}], "energy_above_that_mixture_meV_per_atom": 40}, "structure": {"cell": {"a": 7.186, "c": 15.408}, "sites": [["Fr", "2a", 0, 0, 0], ["K", "2c", 0, 0.5, 0.25], ["Tl", "2b", 0, 0, 0.5], ["Tl", "2d", 0, 0.5, 0.75], ["Cl", "8g", 0.1504, 0.2359, 0.4081], ["Cl", "8g", 0.1823, 0.7287, 0.8325]], "relaxed_in": "r²SCAN+rVV10", "before_relaxation": {"source": "a guess, made by putting other elements into another crystal's structure, with its cell estimated from like compounds, by learned potentials and a fit to DFT's volumes", "space_group": "I-4", "cell": {"a": 7.168, "c": 16.161}, "sites": [["Fr", "2a", 0, 0, 0], ["K", "2c", 0, 0.5, 0.25], ["Tl", "2b", 0, 0, 0.5], ["Tl", "2d", 0, 0.5, 0.75], ["Cl", "8g", 0.1379, 0.2466, 0.4122], ["Cl", "8g", 0.1681, 0.7382, 0.8312]]}}, "notes_on_the_results": {"notes": ["The relaxed crystal is itself among the listed phases, one built by analogy with a form of CsKTl₂Cl₈.", "No moments survive from a start with parallel spins.", "The band gap is direct, at Γ."]}, "run_times": {"relaxation_and_ground_state": ["The learned potential PET-MAD, first guess at the structure, which DFT may not use (12 atoms): 9 s on 4 vCPUs (AMD EPYC).", "r²SCAN+rVV10 single point, 3 runs (12 atoms): from 93 s (16 k-points) to 3.3 min (32 k-points, spin-polarised) on 4 vCPUs (Intel Xeon), summing to 6.8 min.", "r²SCAN+rVV10 relaxation (12 atoms, 32 k-points, 7 steps): 2.4 min on 16 vCPUs (Intel Xeon).", "r²SCAN+rVV10 single point with band energies, 2 runs (12 atoms, 32 k-points): 1.8 min (bands at 3 k-points) and 2.5 min (bands at 24 k-points) on 4 vCPUs (Intel Xeon).", "r²SCAN+rVV10+SOC single point with band energies (12 atoms, 16 k-points, bands at 9 k-points): 45 s on 16 vCPUs (Intel Xeon).", "Together these used 95 vCPU-minutes."]}}